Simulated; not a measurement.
{"formula": "TiFeIrGa", "space_group": "F-43m", "property": "band gap", "method": {"name": "HSE06, without phonons or spin–orbit coupling", "program": "dft", "known_error": "In our tests on 44 magnetic insulators of 3d metals, HSE06 missed the measured gap, mostly an edge of absorption, by 0.7 eV on average, and was usually too wide."}, "notes": ["Whether the gap is direct is judged in the zone of the magnetic cell, which is twice as large as the crystal's primitive cell and folds its bands.", "HSE06 can open a false gap in a magnetic chalcogenide, pnictide or intermetallic compound of V, Cr, Fe, Co or Ni that is really a metal, or make a real gap far too wide: in one of our tests three times the measured one.", "HSE06 with spin–orbit coupling isn't set up here for magnets.", "Spin–orbit coupling, which is left out, may change this gap.", "The remaining notes are on the crystal's structure and ground state.", "r²SCAN puts the magnetic metals Cr, Fe and Co too low in energy beside many of their compounds, so one that has been made can seem unstable, most of all where that element is among its competing phases.", "The ground state's two gaps alone don't show whether spin–orbit coupling has inverted the bands.", "r²SCAN can choose the wrong magnetic order, or give one to a crystal that really has none."], "caution": "The crystal's structure or ground state is in some doubt; see the notes after the results.", "values": {"band_gap_eV": 0.88, "gap_type": "indirect", "least_direct_gap_eV": 0.93, "band_gap_with_spin_orbit_eV": null, "sizes_of_the_largest_moments_within_atomic_spheres_μB": {"Fe": 0.81}}, "structure": {"cell": {"a": 5.968}, "sites": [["Ti", "4a", 0, 0, 0], ["Fe", "4c", 0.25, 0.25, 0.25], ["Ir", "4d", 0.75, 0.75, 0.75], ["Ga", "4b", 0.5, 0.5, 0.5]], "relaxed_in": "r²SCAN", "starting_structure": "a calculated one from the Alexandria database"}, "ground_state": {"method": "r²SCAN", "program": "dft", "energy_above_hull_meV_per_atom": 46, "band_gap_eV": 0.15, "band_gap_with_spin_orbit_eV": 0.13, "magnetic_order": "antiferromagnetic"}, "notes_on_the_results": {"notes": ["The remaining notes are on the crystal's structure and ground state.", "Calculated moments can open a gap as narrow as this crystal's in one that is really a metal, as r²SCAN's do in TaSe₂, though a real gap may also be wider."]}, "run_times": {"this_property": ["HSE06 single point with band energies, 2 runs (8 atoms, 64 k-points, spin-polarised): 36 s (bands at 3 k-points) and 49 s (bands at 4 k-points) on 16 vCPUs (AMD EPYC).", "HSE06 single point (8 atoms, 64 k-points, spin-polarised): 2.2 min on 16 vCPUs (AMD EPYC).", "Together these used 58 vCPU-minutes."]}}